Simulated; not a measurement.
{"formula": "ScTeCl", "space_group": "Pmmn", "property": "Bader charges", "method": {"name": "r²SCAN+rVV10, with Bader's analysis of the density", "program": "our DFT code", "known_error": "In our tests on over 100 crystals, our DFT code's and VASP's mean charges of an element differed by 0.01 e in the median, and by about 0.3 e at most, in perchlorates, where our DFT code's match a calculation with all the electrons."}, "notes": ["A Bader charge is not an oxidation state: in a salt it's usually smaller, and in an alloy it also counts how the atoms share the space.", "Our own script averages the atoms' charges, and gives any maximum of the density on a bond between two like atoms of a non-metal or metalloid to those atoms.", "The values leave out spin–orbit coupling."], "caution": "The crystal's structure or ground state is in some doubt; see the notes after the results.", "values": {"mean_charges_e": {"Sc": 1.8, "Te": -1.07, "Cl": -0.72}, "mean_basin_volumes_Å3": {"Sc": 11.1, "Te": 41.1, "Cl": 33.2}}, "structure": {"origin_choice": 2, "cell": {"a": 3.877, "b": 5.798, "c": 7.634}, "sites": [["Sc", "2a", 0.25, 0.25, 0.1497], ["Te", "2b", 0.25, 0.75, 0.1355], ["Cl", "2b", 0.25, 0.75, 0.6402]], "relaxed_in": "r²SCAN+rVV10", "starting_structure": "a calculated one, made by putting other elements into a structure from the Materials Project or the Crystallography Open Database and relaxing it with the learned potential PET-OMat"}, "ground_state": {"method": "r²SCAN+rVV10", "program": "our DFT code", "energy_above_hull_meV_per_atom": 42, "magnetic_order": "none"}, "notes_on_the_results": {"notes": ["The remaining notes are on the crystal's structure and ground state.", "At its size, the gap in r²SCAN+rVV10 is typically 20 to 40% too narrow, by our tests, and can be under half the real one."]}, "run_times": {"this_property": ["Our DFT code, r²SCAN+rVV10 single point with Bader charges (6 atoms, 240 k-points): 22 s on 4 vCPUs (Intel Xeon)."]}}